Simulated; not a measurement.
{"series": "Selective deposition: Ru(tmm)(CO)₃ [tricarbonyl(trimethylenemethane)ruthenium], after each inhibitor, on two surfaces. The first is bare Ru(0001), and the second is AlN(0001), with NH₂ on three in four of the top Al atoms and NH₃ on the rest", "what_changes": "the inhibitor", "about": "These values are gathered from the members' own records, and the series may have further members that aren't given here. A pair of members is compared in the methods that have both. The methods disagree on it if two put it in opposite orders, each by more than any stated margin, and it's otherwise too close to tell if one is within that margin. Signs are counted likewise. A percentage is null where the mean size is within the margin. Agreement between methods doesn't show that they're right.", "quantities": [{"quantity": "the inhibitor's binding energy on the first clean surface less that on the second, in eV, which is negative where the first binds it more strongly", "methods_and_checks": ["Plane-wave PAW DFT, on periodic slabs. Learned potentials quenched any glass and proposed the poses and paths, and r²SCAN+rVV10 refined the lowest, so it gives the structures, bond lengths and charges. The other functionals' energies are single points on those structures, with hybrids only where the slab has a gap. A lower pose or path may exist, and only a few sorts of first reaction were searched. This method's transition states missed our check against measurements: r²SCAN+rVV10 put 18 of 19, mostly of small molecules on silicon and metals, lower against the gas than experiments do, and was off by 0.38 eV on average (76% of their mean size, or 3.7 decades in a rate at 250 °C), and rev-vdW-DF2 by 0.30 eV (59%). A second check judged r²SCAN+rVV10's mean errors by pass marks that we fixed beforehand. Its measurements are mostly of small molecules, and its desorptions mostly of weakly bound ones, near 200 K. The 55 free-energy barriers to desorption from metals were 22% off, mostly too high, which passes, but is no better than guessing one value for all (rev-vdW-DF2 was 30% off, mostly too low, and misses). Without Au and Ag r²SCAN+rVV10's error is 32%, which would miss. The 31 on bare oxides and graphite were 18% off, which passes (rev-vdW-DF2 was 29% off, and misses). The 20 prefactors of desorption were 1.5 decades off, mostly too high, which only just passes, but is no better than guessing one value for all. The 16 free-energy barriers to a first reaction on metals were 26% off, mostly too low, which misses (rev-vdW-DF2 was 26% off, mostly too low, and misses). The 14 free-energy barriers to a layer's decomposition on metals were 51% off, mostly too high, which misses, and is no better than guessing one value for all (rev-vdW-DF2 was 50% off, and misses). The worst was four times too high, in a perfect layer that left its fragments no free site, and 3 more layers gave no value. The 10 chances that a precursor reacts at a collision were 4.2 decades off, too high in 8, which misses, and is no better than guessing one value for all (rev-vdW-DF2 was 4.0 decades off, too high in 8, and misses). About half of those references are our estimates from the dose that saturates a face, whereas the calculation is for its best site. The 12 chances that H₂ or CH₄ reacts at a collision with a metal were 1.6 decades off, too high in 12, which passes (rev-vdW-DF2 was 1.0 decades off, too high in 10, and passes). The 43 full layers' densities were 27% off, which misses. On metals the outcome was right for 42 of 43 molecules that react on heating, and 18 of 27 that leave whole, which misses. Another 5 of its slowest cases hadn't ended. No rate was checked for a precursor of Mo, Ru or Hf, on a native oxide, or for any precursor on a layer. These are calculated steps on ideal slabs, and no forecast of whether or where a film grows, even where the methods agree. A rule that we built on such steps called 22 of 50 published cases of selective deposition rightly (44%), where always saying “no selectivity” gets 25."], "members": [{"member": "AcOH [acetic acid]", "r²SCAN+rVV10": -0.48, "rev-vdW-DF2": -0.38, "optB88-vdW": -0.33}, {"member": "BuSH [butanethiol]", "r²SCAN+rVV10": -1.54, "rev-vdW-DF2": -1.29, "optB88-vdW": -1.06}, {"member": "EtOH [ethanol]", "r²SCAN+rVV10": -0.53, "rev-vdW-DF2": -0.4, "optB88-vdW": -0.34}, {"member": "Si(nPr)(OMe)₃ [trimethoxy(propyl)silane]", "r²SCAN+rVV10": -1.04, "rev-vdW-DF2": -0.71, "optB88-vdW": -0.58}, {"member": "SiMe₂(NMe₂)₂ [bis(dimethylamino)dimethylsilane]", "r²SCAN+rVV10": -1.46, "rev-vdW-DF2": -1.11, "optB88-vdW": -0.9}, {"member": "SiMe₃(NMe₂) [(dimethylamino)trimethylsilane]", "r²SCAN+rVV10": -0.83, "rev-vdW-DF2": -0.55, "optB88-vdW": -0.39}, {"member": "aniline", "r²SCAN+rVV10": -2.82, "rev-vdW-DF2": -2.46, "optB88-vdW": -2.0}, {"member": "butanal", "note": "Its binding on AlN has these doubts. The search for poses also met a reacted state (butanal → C₄H₈O(NH₂)*, with what it took from the face in brackets) at about -0.8 eV in r²SCAN+rVV10, below the bound molecule and every product on the surface that is given. No path to it is given, so the molecule may be held more firmly than these values and rates suggest.", "r²SCAN+rVV10": -1.16, "rev-vdW-DF2": -0.92, "optB88-vdW": -0.7}, {"member": "hexyne [3-hexyne]", "r²SCAN+rVV10": -3.03, "rev-vdW-DF2": -2.73, "optB88-vdW": -2.38}]}]}